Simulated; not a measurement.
{"material": "amorphous SiO₂/largely crystalline HfO₂ with an oxide layer of 50% Al and 50% Ba", "family": "dipole layers between amorphous silica and largely crystalline hafnia", "design": {"dopant": "Ba", "codopant": "Al", "share": 50}, "added_cations_1e14_per_cm2": {"Al": 3.63, "Ba": 3.63}, "method": "Learned potentials made this structure. NEP89 quenched the two films, and PET-MAD relaxed them, and then, with every mass set to 25 u, melted the middle of the stack at 5000 K, held it at 3200 K for 4.5 ps, cooled it to 1400 K in 9 ps and then to 100 K, and relaxed it. r²SCAN at 500 eV (PAW, Γ point, dipole correction) then relaxed it for up to 12 steps, towards 0.12 eV/Å. Atoms tagged 0 stayed where the potentials put them, and those tagged 2 moved as one body. The undoped stacks' and crystalline oxides' values were calculated beforehand in the DFT code, with the same PAW files. A threshold shift is the vacuum step of a blank, which is the same stack with a layer of HfO₂, less this stack's.", "check_against_measurements": "This method missed its check: for six elements, differences between mean shifts were 0.32 V off, where 0.25 was allowed and predicting no change gives 0.44. That supports a large change's direction, and not its size. The other quantities are unchecked. Measured with Al alone, in other stacks: +40 mV for each 10¹⁴/cm² (Suarez-Segovia et al., IEEE Electron Device Letters), and +0.12 V for 0.56 nm of its oxide (Zheng et al., IEEE Transactions on Electron Devices, 2022). No measured shift was compared for Ba.", "limits": "There is no silicon channel, gate metal or fixed charge, and the layer was put at the interface by hand. The potentials have no explicit long-range electrostatics. PET-MAD's energies favour large dipoles more than r²SCAN's do, so it probably exaggerates differences between layers. The slab's free faces can set its gap. The melt's height is fixed by an assumed volume for each oxide, which the added thickness mostly repeats.", "note": "This is one small glass. Its step scatters from glass to glass by 0.6 to 1.2 V, depending on the layer, so only the mean of many is a prediction. A state's shares are as the DFT code divides it among the atoms, and another division would give other shares.", "zero_of_the_shifts": "The blank only adds HfO₂ to HfO₂, which should shift nothing, yet its vacuum step lies 0.26 ± 0.05 V from that of the stack with no layer, for an unknown cause. So the zero of these shifts is unsure by about that much, and those from the blank were mostly more negative than the measured ones.", "threshold_shift_of_all_cells_V": {"mean": -0.695, "standard_error": 0.081, "cells": 128, "mean_from_the_stack_with_no_layer": -0.43}, "r2SCAN": {"vacuum_step_hafnia_less_silica_eV": -0.983, "slab_gap_eV": 4.188, "highest_filled_state_shares": {"Si": 0.05, "O": 0.92, "Hf": 0.0, "Ba": 0.03, "Al": 0.0}, "lowest_empty_state_shares": {"Si": 0.0, "O": 0.4, "Hf": 0.6, "Ba": 0.0, "Al": 0.0}, "threshold_shift_V": 0.021, "largest_force_left_eV_per_angstrom": 0.105, "dopants": {"Al": {"effective_coordination_number": 4.06, "oxygen_bond_angstrom": 1.775, "share_of_its_oxygens_on_Si": 0.33, "share_of_its_oxygens_on_Hf": 0.6}, "Ba": {"effective_coordination_number": 5.26, "oxygen_bond_angstrom": 2.726, "share_of_its_oxygens_on_Si": 0.41, "share_of_its_oxygens_on_Hf": 0.64}}, "Si_O_Si_bridges": 44, "oxygens_on_one_Si": 8, "O_O_bonds": 0}, "structure_from_the_learned_potentials": {"cell_angstrom": [10.5, 10.5, 29.0], "elements": "Si O Si O O Si Si O Si O O O O Si O Si O O O O Si O Si O O Si Si Si O O O O Si O O Si O O O Si O O O Si O Si O O O O O O O Si Si O O O O O O O Si Si Si O Si O O Si O O Hf Hf Hf Hf Hf O O O Hf Hf O Hf Hf O O O O O O Hf O O O O O O Hf Hf O Hf O O O O O O Hf O O O Hf O Hf O Hf Hf O O O O O Hf O Hf O O O O O Hf Hf O Hf Hf O O O O O O O O Ba O O O Ba Al Al Al Ba O O O O Ba O O Al O", "tags": "111100101001000000000101111000010101001010100010101100110001111111110011222122222111221121121212111112121112121222121121221212121221122121112122111111111111111111", "positions_angstrom": [[7.019, 4.749, 9.03], [3.315, 3.448, 13.948], [9.716, 3.238, 13.102], [9.783, 2.165, 11.89], [0.617, 8.298, 5.727], [5.634, 7.336, 8.408], [5.342, 4.163, 11.401], [6.863, 6.361, 8.857], [9.457, 0.708, 11.255], [8.092, 10.269, 7.803], [0.619, 5.64, 5.863], [5.019, 7.913, 9.771], [3.835, 1.949, 5.237], [0.667, 4.243, 6.693], [4.625, 6.351, 7.582], [8.202, 0.136, 6.209], [4.425, 3.103, 7.478], [7.179, 9.641, 5.397], [0.771, 4.534, 8.291], [8.822, 2.155, 8.437], [4.677, 1.736, 8.317], [5.736, 4.1, 9.822], [8.435, 2.931, 7.071], [0.595, 8.438, 10.227], [6.295, 5.206, 12.178], [2.822, 5.952, 11.609], [3.488, 0.524, 10.768], [1.352, 7.004, 6.323], [7.817, 1.752, 6.086], [5.42, 7.312, 5.235], [9.778, 3.491, 6.371], [0.051, 0.493, 10.1], [3.579, 0.453, 5.88], [5.264, 2.72, 12.185], [2.006, 3.444, 6.26], [4.754, 8.302, 11.304], [9.753, 10.49, 5.728], [1.272, 7.04, 7.956], [3.48, 7.447, 11.844], [5.799, 8.831, 5.802], [4.583, 9.927, 11.385], [2.869, 7.014, 5.774], [2.458, 10.187, 9.906], [7.788, 0.97, 8.852], [6.238, 1.427, 8.641], [0.658, 9.84, 6.225], [8.187, 4.476, 10.107], [2.009, 0.063, 5.67], [10.18, 6.062, 10.078], [0.725, 9.852, 7.834], [7.994, 0.69, 10.441], [8.391, 2.864, 13.953], [3.978, 0.544, 7.458], [3.627, 3.347, 6.082], [6.965, 6.606, 12.624], [9.582, 4.69, 12.342], [5.976, 8.555, 7.395], [4.214, 4.76, 5.484], [7.401, 4.099, 7.594], [8.824, 6.315, 18.031], [9.278, 10.163, 12.458], [4.037, 1.704, 9.808], [9.064, 5.449, 11.028], [0.967, 5.947, 9.114], [3.979, 2.193, 13.093], [3.871, 4.748, 11.556], [0.922, 9.767, 9.465], [6.002, 7.918, 12.309], [4.566, 9.791, 5.319], [4.319, 6.324, 5.979], [8.289, 6.757, 11.673], [2.203, 5.908, 10.133], [6.8, 4.39, 22.233], [9.388, 2.637, 23.331], [4.137, 9.639, 23.324], [1.34, 7.145, 16.318], [9.39, 9.637, 23.329], [8.241, 0.89, 23.757], [5.391, 6.138, 21.748], [2.669, 6.139, 21.944], [1.554, 4.39, 22.235], [5.016, 6.132, 19.628], [3.969, 4.31, 19.362], [0.08, 2.774, 19.595], [9.387, 6.136, 23.331], [5.431, 4.393, 23.708], [3.375, 6.505, 18.043], [1.308, 4.448, 20.086], [0.181, 7.892, 23.697], [6.536, 7.904, 20.069], [6.562, 0.938, 20.055], [1.554, 7.89, 22.228], [1.137, 8.687, 17.87], [8.239, 4.39, 23.759], [3.013, 1.321, 12.13], [0.18, 4.385, 23.705], [7.587, 8.015, 16.468], [1.4, 7.819, 20.121], [5.031, 9.725, 19.601], [2.455, 4.462, 17.904], [6.29, 6.076, 18.095], [6.803, 7.885, 22.229], [2.564, 8.219, 15.339], [2.667, 2.642, 21.948], [0.853, 0.828, 19.907], [4.041, 7.889, 20.105], [8.878, 2.367, 18.607], [0.142, 2.632, 21.749], [5.133, 2.631, 19.671], [7.921, 6.136, 21.938], [6.372, 2.792, 18.105], [5.388, 2.648, 21.748], [6.804, 0.89, 22.23], [2.666, 9.64, 21.936], [0.096, 9.442, 19.548], [5.43, 0.891, 23.696], [8.455, 6.383, 15.879], [7.53, 0.98, 18.056], [8.241, 7.883, 23.757], [9.243, 4.482, 19.82], [7.916, 2.642, 21.943], [2.99, 7.894, 23.755], [0.904, 5.868, 17.946], [4.137, 2.641, 23.334], [9.325, 7.892, 19.915], [1.551, 0.89, 22.23], [8.262, 4.388, 16.437], [2.99, 0.888, 23.755], [4.008, 1.03, 19.439], [0.139, 9.641, 21.744], [5.431, 7.89, 23.7], [7.792, 8.126, 18.513], [7.722, 4.42, 18.48], [2.99, 4.393, 23.765], [4.139, 6.14, 23.333], [10.381, 6.124, 19.626], [5.39, 9.636, 21.741], [6.468, 4.437, 20.143], [8.958, 9.954, 18.447], [3.58, 3.091, 16.842], [0.146, 6.135, 21.751], [1.193, 2.895, 17.978], [0.181, 0.885, 23.703], [7.913, 9.637, 21.947], [2.411, 0.706, 17.169], [1.848, 5.701, 12.866], [3.728, 9.264, 18.081], [6.376, 9.706, 18.084], [4.907, 7.606, 16.103], [7.521, 3.1, 15.478], [4.481, 3.031, 15.396], [1.853, 4.492, 14.188], [7.107, 0.425, 13.611], [7.514, 1.406, 16.087], [7.326, 6.588, 14.18], [5.965, 3.78, 15.183], [4.562, 1.433, 14.414], [0.274, 8.076, 12.617], [0.522, 3.385, 14.026], [10.189, 7.025, 15.226], [2.734, 7.995, 18.863], [2.123, 5.26, 15.765]]}, "structure_after_r2SCAN": {"cell_angstrom": [10.5, 10.5, 29.0], "elements": "Si O Si O O Si Si O Si O O O O Si O Si O O O O Si O Si O O Si Si Si O O O O Si O O Si O O O Si O O O Si O Si O O O O O O O Si Si O O O O O O O Si Si Si O Si O O Si O O Hf Hf Hf Hf Hf O O O Hf Hf O Hf Hf O O O O O O Hf O O O O O O Hf Hf O Hf O O O O O O Hf O O O Hf O Hf O Hf Hf O O O O O Hf O Hf O O O O O Hf Hf O Hf Hf O O O O O O O O Ba O O O Ba Al Al Al Ba O O O O Ba O O Al O", "tags": "111100101001000000000101111000010101001010100010101100110001111111110011222122222111221121121212111112121112121222121121221212121221122121112122111111111111111111", "positions_angstrom": [[7.039, 4.752, 9.032], [3.186, 3.511, 13.851], [9.637, 3.37, 12.964], [9.769, 2.38, 11.691], [0.617, 8.298, 5.727], [5.634, 7.336, 8.408], [5.351, 4.193, 11.378], [6.863, 6.361, 8.857], [9.51, 0.856, 11.202], [8.092, 10.269, 7.803], [0.619, 5.64, 5.863], [4.983, 7.952, 9.728], [3.835, 1.949, 5.237], [0.667, 4.243, 6.693], [4.625, 6.351, 7.582], [8.202, 0.136, 6.209], [4.425, 3.103, 7.478], [7.179, 9.641, 5.397], [0.771, 4.534, 8.291], [8.822, 2.155, 8.437], [4.677, 1.736, 8.317], [5.768, 4.068, 9.809], [8.435, 2.931, 7.071], [0.524, 8.524, 10.238], [6.372, 5.221, 12.075], [2.813, 6.019, 11.525], [3.456, 0.564, 10.746], [1.352, 7.004, 6.323], [7.817, 1.752, 6.086], [5.42, 7.312, 5.235], [9.778, 3.491, 6.371], [0.1, 0.61, 10.05], [3.579, 0.453, 5.88], [5.195, 2.751, 12.151], [2.006, 3.444, 6.26], [4.698, 8.366, 11.244], [9.753, 10.49, 5.728], [1.272, 7.04, 7.956], [3.395, 7.549, 11.764], [5.799, 8.831, 5.802], [4.571, 9.988, 11.36], [2.869, 7.014, 5.774], [2.457, 10.181, 9.898], [7.788, 0.97, 8.852], [6.238, 1.427, 8.641], [0.658, 9.84, 6.225], [8.249, 4.555, 10.066], [2.009, 0.063, 5.67], [10.251, 6.116, 10.08], [0.725, 9.852, 7.834], [8.022, 0.702, 10.436], [8.275, 2.96, 13.722], [3.978, 0.544, 7.458], [3.627, 3.347, 6.082], [6.947, 6.669, 12.487], [9.515, 4.877, 12.348], [5.976, 8.555, 7.395], [4.214, 4.76, 5.484], [7.401, 4.099, 7.594], [8.486, 6.544, 17.802], [9.4, 10.403, 12.481], [4.009, 1.738, 9.791], [9.07, 5.587, 10.983], [0.996, 5.939, 9.095], [3.895, 2.253, 13.059], [3.931, 4.88, 11.565], [0.902, 9.817, 9.455], [5.933, 7.947, 12.226], [4.566, 9.791, 5.319], [4.319, 6.324, 5.979], [8.243, 6.899, 11.527], [2.293, 5.9, 10.024], [6.492, 4.66, 21.86], [9.079, 2.907, 22.958], [3.829, 9.909, 22.951], [1.287, 7.344, 16.057], [9.081, 9.906, 22.956], [7.932, 1.16, 23.384], [5.083, 6.408, 21.375], [2.361, 6.409, 21.571], [1.245, 4.66, 21.862], [4.738, 6.424, 19.267], [3.667, 4.638, 19.082], [-0.209, 3.024, 19.238], [9.078, 6.405, 22.958], [5.123, 4.662, 23.335], [3.011, 6.827, 17.635], [1.028, 4.702, 19.705], [-0.127, 8.162, 23.324], [6.248, 8.157, 19.702], [6.243, 1.2, 19.683], [1.246, 8.16, 21.854], [0.909, 8.954, 17.504], [7.931, 4.66, 23.386], [2.947, 1.344, 12.103], [-0.128, 4.655, 23.332], [7.504, 8.291, 16.14], [1.12, 8.083, 19.75], [4.748, 10.009, 19.238], [2.15, 4.694, 17.64], [5.962, 6.343, 17.7], [6.494, 8.155, 21.856], [2.369, 8.41, 14.896], [2.358, 2.912, 21.574], [0.586, 1.094, 19.552], [3.753, 8.173, 19.745], [8.585, 2.629, 18.282], [-0.166, 2.902, 21.376], [4.795, 2.917, 19.275], [7.613, 6.406, 21.564], [6.082, 3.036, 17.745], [5.08, 2.918, 21.375], [6.496, 1.16, 21.856], [2.358, 9.91, 21.563], [-0.162, 9.714, 19.191], [5.122, 1.161, 23.323], [8.394, 6.605, 15.674], [7.254, 1.23, 17.748], [7.932, 8.152, 23.384], [8.962, 4.716, 19.504], [7.608, 2.911, 21.57], [2.682, 8.163, 23.381], [0.542, 6.062, 17.58], [3.829, 2.911, 22.961], [9.063, 8.181, 19.562], [1.243, 1.159, 21.857], [8.096, 4.598, 16.151], [2.682, 1.158, 23.382], [3.701, 1.287, 19.102], [-0.169, 9.911, 21.371], [5.123, 8.16, 23.327], [7.544, 8.42, 18.186], [7.445, 4.646, 18.16], [2.682, 4.663, 23.392], [3.83, 6.41, 22.96], [10.076, 6.375, 19.279], [5.081, 9.905, 21.368], [6.166, 4.706, 19.769], [8.695, 10.249, 18.132], [3.427, 3.277, 16.748], [-0.162, 6.405, 21.377], [0.886, 3.138, 17.605], [-0.128, 1.154, 23.33], [7.605, 9.907, 21.574], [2.114, 0.966, 16.79], [1.772, 5.763, 12.713], [3.477, 9.538, 17.706], [6.104, 9.945, 17.708], [4.787, 7.982, 15.804], [7.358, 3.316, 15.183], [4.373, 3.18, 15.329], [1.74, 4.575, 14.025], [7.086, 0.492, 13.459], [7.306, 1.628, 15.799], [7.251, 6.665, 14.04], [5.791, 3.962, 14.91], [4.438, 1.526, 14.414], [0.525, 8.372, 12.681], [0.428, 3.443, 13.918], [10.122, 7.21, 14.992], [2.46, 8.305, 18.52], [1.996, 5.406, 15.549]]}, "run_times": ["melt and quench of 2 cells with the learned potential PET-MAD, 64 runs (162 atoms): 2,515 to 5,271 s each on 4 vCPUs (AMD EPYC, Intel Xeon).", "r²SCAN relaxation, 128 runs (162 atoms): 84 to 915 s each on 16 vCPUs (AMD EPYC, Intel Xeon).", "HSE06 single point, 4 runs (162 atoms): 379 to 1,149 s each on 16 vCPUs (AMD EPYC, Intel Xeon)."]}